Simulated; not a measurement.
{"conductor": "Mo (bcc)", "boundary": "Σ3 (111)[1-10] symmetric tilt boundary", "disorientation_deg": 60.0, "guest": "Ni", "series": ["The resistance that guests add to the Σ3 (111)[1-10] symmetric tilt boundary of Mo (bcc)", "The resistance that Ni adds to conductors' grain boundaries"], "method": "Landauer transmission at zero bias between two semi-infinite perfect crystals, from plane-wave PAW DFT in our DFT code, in r²SCAN, PBEsol and LAK (the meta-GGA of Lebeda, Aschebrock and Kümmel), all on one structure. The junction's potential comes from a slab of 53 atoms, with about 15 Å or more of each crystal, k-points that span 38 Å or more, a Gaussian smearing of 0.1 eV and no search for lower electronic states. The program then solved that slab again with Fermi–Dirac occupations at 300 K, on k-points that it chose for an error of 1% in the resistance (1156 inequivalent ones in r²SCAN, where the table of runs counts the first run's). Each crystal's potential comes from a bulk run of its own. The plane waves fade out smoothly around 480 eV in r²SCAN, 360 eV in PBEsol and 570 eV in LAK. The conductance per area, G, is averaged over the electrons' energies at 300 K, with the atoms at rest, and is summed over 1,507 inequivalent k-points in r²SCAN, which the program refined. With G₁ and G₂ the perfect crystals' ballistic conductances, the specific resistance is 1/G − (1/G₁ + 1/G₂)/2, a formula that takes the arriving electrons' directions to be randomised. 1 fΩ m² is 10⁻¹⁵ Ω m². Those sizes and methods are of the cell with 5.82 guests per nm². The clean boundary has the same cutoffs, in its own repeat.", "structure_found_by": "The clean boundary is flat, ordered and at 0 K. 2,861 trials on interatomic potentials, ranked by the learned potential PET-MAD, proposed its forms. r²SCAN relaxed the best in a periodic bicrystal, whose boundaries are about 14 Å apart, and this is the lowest that ended soundly, or the simplest that ties with it. It was then set between two perfect crystals at r²SCAN's lattice, which were held at the offset of that bicrystal's grains, and r²SCAN relaxed the 19 Å between them again, in a slab with about 7 Å or more of each. At 1.45 guests per nm², a learned potential proposed the guest's sites, r²SCAN relaxed 6 of them, and the lowest sound one was taken. Each denser cell starts from that site in a smaller repeat, with no new search, so it needn't be the lowest form at its coverage, and whether it would form wasn't calculated. Every cell was relaxed as a bicrystal with guests at one of its two boundaries, whose grains could part and slide, and then between perfect crystals as the clean one was. The guests are an ordered array, and not a random one. The dilute guest had no moment over 0.1 μB, so no cell has spin.", "tests": "On 15 ordered grain boundaries in 11 conductors, 25 Å of each crystal in the slab changed the resistance by at most 0.5%. Relaxing a region about 10 Å thicker around each of those boundaries changed its resistance by at most 2%. As a second code, SIESTA with TBtrans repeated 200 of our smaller ordered boundaries in PBEsol, on the same structures and by the same formula. Of those, 95 had a guest, and 183 were drawn at random. It gave no result on 2 more. Our DFT code's whole resistance differed from SIESTA's by a median 1.3%, and by at most 20%. In seven null tests, in which the guest was the host's own atom in a shaken supercell, the resistance came within 1.5% of the clean boundary's, and our margin for a real change is twice that. Without the refined run, what the guests add in the main method moved by a median 0.2% of the clean boundary's resistance, and by at most 3%, in 51 cells of 19 cases. A null test at copper's coherent twin was then 3.6% off, so without that run the margin is 7% at a boundary that reflects under a tenth.", "lab_check": "We found no usable measurement of what a known amount of an impurity adds to a boundary's resistance. On elemental metals' clean boundaries this method missed its lab check, as in earlier studies, since real polycrystals resisted up to several times as much.", "the_dilute_site": {"about": "In r²SCAN, PBEsol and RPBE, on r²SCAN's structures, scaled to each method's lattice, at a fixed length and at 0 K. A negative energy favours the boundary over the guest's lowest site in the bulk. In 20 tests, twice the area moved such an energy by about 0.04 eV on average (3 to 6% of the mean size), and by 0.2 eV at most. The lab check above isn't of these energies.", "sort": "in place of Mo", "distance_from_the_boundary's_plane_A": 1.4, "segregation_energy_eV": {"r²SCAN": -1.59, "PBEsol": -1.49, "RPBE": -1.35}}, "by_coverage": [{"guests_per_nm2": 1.45, "guests'_spacing_along_their_rows_and_between_those_A": [8.9, 7.7], "doubts": ["Some of these results are doubtful; see the notes after them."], "results": {"r²SCAN": {"specific_resistance_fOhm_m2": 0.777, "conductance_per_fOhm_m2": 0.624, "perfect_crystal's_ballistic_conductance_per_fOhm_m2": 1.21, "percent_of_channels_reflected": 48.5, "program's_estimate_of_the_k_sum's_error_in_the_conductance_percent": 0.7}, "PBEsol": {"specific_resistance_fOhm_m2": 0.755, "conductance_per_fOhm_m2": 0.6439, "perfect_crystal's_ballistic_conductance_per_fOhm_m2": 1.25, "percent_of_channels_reflected": 48.6, "program's_estimate_of_the_k_sum's_error_in_the_conductance_percent": 0.8}, "LAK": {"specific_resistance_fOhm_m2": 0.806, "conductance_per_fOhm_m2": 0.5998, "perfect_crystal's_ballistic_conductance_per_fOhm_m2": 1.16, "percent_of_channels_reflected": 48.4, "program's_estimate_of_the_k_sum's_error_in_the_conductance_percent": 0.8}}, "clean_boundary's_specific_resistance_fOhm_m2": {"r²SCAN": 0.785, "PBEsol": 0.77, "LAK": 0.804}, "added_resistance_fOhm_m2": {"r²SCAN": -0.008, "PBEsol": -0.015, "LAK": 0.002}, "added_as_percent_of_the_clean": {"r²SCAN": -1, "PBEsol": -2, "LAK": 0}, "agreement": "The change is within our margin of 3% in every method.", "in_r²SCAN": {"guest's_neighbours_within_1.25_times_its_shortest_bonds_A": {"Mo": [2.4, 2.41, 2.56, 2.58, 2.58, 2.78, 2.86, 2.86, 2.9, 2.94]}, "widening_over_the_clean_boundary_A": -0.12, "grains'_slide_from_the_start_A": 0.1, "largest_change_in_a_distance_under_3.5_A_from_the_start_A": 0.06, "guest's_Bader_charge_e": -0.77}, "notes_on_the_results": {"doubts": ["In LAK this cell or the clean one lacks the second, refined self-consistent run, so their difference is less sure."]}}, {"guests_per_nm2": 2.91, "guests'_spacing_along_their_rows_and_between_those_A": [4.5, 7.7], "results": {"r²SCAN": {"specific_resistance_fOhm_m2": 0.806, "conductance_per_fOhm_m2": 0.6127, "perfect_crystal's_ballistic_conductance_per_fOhm_m2": 1.21, "percent_of_channels_reflected": 49.4, "program's_estimate_of_the_k_sum's_error_in_the_conductance_percent": 0.8}, "PBEsol": {"specific_resistance_fOhm_m2": 0.783, "conductance_per_fOhm_m2": 0.6324, "perfect_crystal's_ballistic_conductance_per_fOhm_m2": 1.25, "percent_of_channels_reflected": 49.5, "program's_estimate_of_the_k_sum's_error_in_the_conductance_percent": 0.8}, "LAK": {"specific_resistance_fOhm_m2": 0.841, "conductance_per_fOhm_m2": 0.5882, "perfect_crystal's_ballistic_conductance_per_fOhm_m2": 1.16, "percent_of_channels_reflected": 49.5, "program's_estimate_of_the_k_sum's_error_in_the_conductance_percent": 0.8}}, "clean_boundary's_specific_resistance_fOhm_m2": {"r²SCAN": 0.785, "PBEsol": 0.77, "LAK": 0.804}, "added_resistance_fOhm_m2": {"r²SCAN": 0.022, "PBEsol": 0.013, "LAK": 0.037}, "added_as_percent_of_the_clean": {"r²SCAN": 3, "PBEsol": 2, "LAK": 5}, "agreement": "The change is within our margin of 3% in some of the methods.", "in_r²SCAN": {"guest's_neighbours_within_1.25_times_its_shortest_bonds_A": {"Mo": [2.37, 2.38, 2.56, 2.58, 2.58, 2.77, 2.85, 2.88, 2.88, 2.96]}, "widening_over_the_clean_boundary_A": -0.21, "grains'_slide_from_the_start_A": 0.1, "largest_change_in_a_distance_under_3.5_A_from_the_start_A": 0.23, "guest's_Bader_charge_e": -0.77}}, {"guests_per_nm2": 5.82, "guests'_spacing_along_their_rows_and_between_those_A": [4.5, 3.9], "results": {"r²SCAN": {"specific_resistance_fOhm_m2": 0.643, "conductance_per_fOhm_m2": 0.6813, "perfect_crystal's_ballistic_conductance_per_fOhm_m2": 1.21, "percent_of_channels_reflected": 43.8, "program's_estimate_of_the_k_sum's_error_in_the_conductance_percent": 0.6}, "PBEsol": {"specific_resistance_fOhm_m2": 0.624, "conductance_per_fOhm_m2": 0.7024, "perfect_crystal's_ballistic_conductance_per_fOhm_m2": 1.25, "percent_of_channels_reflected": 43.8, "program's_estimate_of_the_k_sum's_error_in_the_conductance_percent": 0.6}, "LAK": {"specific_resistance_fOhm_m2": 0.665, "conductance_per_fOhm_m2": 0.656, "perfect_crystal's_ballistic_conductance_per_fOhm_m2": 1.16, "percent_of_channels_reflected": 43.6, "program's_estimate_of_the_k_sum's_error_in_the_conductance_percent": 0.5}}, "clean_boundary's_specific_resistance_fOhm_m2": {"r²SCAN": 0.785, "PBEsol": 0.77, "LAK": 0.804}, "added_resistance_fOhm_m2": {"r²SCAN": -0.141, "PBEsol": -0.146, "LAK": -0.139}, "added_as_percent_of_the_clean": {"r²SCAN": -18, "PBEsol": -19, "LAK": -17}, "agreement": "All 3 methods with a value have it lower the resistance, by 17% to 19%.", "in_r²SCAN": {"guest's_neighbours_within_1.25_times_its_shortest_bonds_A": {"Mo": [2.32, 2.32, 2.57, 2.57, 2.57, 2.88, 2.88, 2.88, 2.89, 2.89, 2.89]}, "widening_over_the_clean_boundary_A": -0.38, "grains'_slide_from_the_start_A": 0.29, "largest_change_in_a_distance_under_3.5_A_from_the_start_A": 0.4, "guest's_Bader_charge_e": -0.75}}], "the_boundary": {"about": "In r²SCAN, for the clean boundary in the periodic bicrystal. A bond joins atoms within 3.8 Å. An atom is disturbed if its neighbours lie, as a root mean square, over a tenth of the shortest bond from their places in either grain.", "lattice_constants_A": [3.151, 3.151, 3.151], "energy_J_m2": 2.026, "excess_volume_A3_per_A2": 0.26, "repeat's_area_A2": 17.2, "the_boundary's_plane_is": "no mirror or glide plane", "disturbed_atoms_per_nm2": 29.1, "net_bonds_missing_per_nm2": 23.3, "shortest_distances_A": {"bicrystal": {"Mo–Mo": 2.44}, "bulk": {"Mo–Mo": 2.73}}}, "structure_at_5.82_guests_per_nm2": {"guest's_place_among_the_atoms_between_counted_from_0": 8, "repeat_in_the_plane_A": [[4.4559, 0.0, 0.0], [2.2279, 3.8589, 0.0]], "lower_crystal": {"fills_the_heights_below_A": 4.227, "vectors_A": [[2.2279, -3.8589, 0.0], [4.4559, 0.0, 0.0], [2.2279, -1.2863, 0.9096]], "atoms_A": [["Mo", 5.481, 3.396, 7.41]]}, "atoms_between_A": [["Mo", 5.482, 3.397, 4.696], ["Mo", 3.254, 2.111, 5.594], ["Mo", 1.026, 0.824, 6.499], ["Mo", 5.482, 3.397, 7.405], ["Mo", 3.254, 2.111, 8.322], ["Mo", 1.026, 0.825, 9.249], ["Mo", 5.482, 3.397, 10.049], ["Mo", 3.255, 2.111, 11.066], ["Ni", 5.483, 3.397, 12.37], ["Mo", 1.027, 0.824, 12.343], ["Mo", 3.256, 2.11, 13.69], ["Mo", 5.484, 3.396, 14.691], ["Mo", 1.028, 0.823, 15.494], ["Mo", 3.257, 2.109, 16.421], ["Mo", 5.485, 3.395, 17.331], ["Mo", 1.029, 0.822, 18.244], ["Mo", 3.257, 2.108, 19.141], ["Mo", 5.485, 3.394, 20.057], ["Mo", 1.029, 0.821, 20.974], ["Mo", 3.257, 2.107, 21.882], ["Mo", 5.485, 3.393, 22.778]], "upper_crystal": {"fills_the_heights_above_A": 23.236, "vectors_A": [[-2.2279, 3.8589, 0.0], [-4.4559, 0.0, 0.0], [-2.2279, 1.2863, 0.9096]], "atoms_A": [["Mo", 5.485, 3.393, 20.053]]}}, "run_times": ["r²SCAN relaxation between two leads, in our DFT code, 2 runs (37 atoms): 53 to 62 s each on 16 vCPUs (AMD EPYC).", "r²SCAN relaxation of a bicrystal and its third vector, in our DFT code, 2 runs (120 atoms): 14 to 18 s each on one H200.", "r²SCAN relaxation between two leads, in our DFT code (148 atoms): 25 s on one H100.", "r²SCAN transmission in our DFT code, 2 runs (106 to 212 atoms): 504 to 5,176 s each on one H200.", "PBEsol transmission in our DFT code, 2 runs (106 to 212 atoms): 457 to 4,333 s each on one H200.", "transmission in our DFT code, with no result as it passed its time limit: 7,204 s on one H200.", "LAK transmission in our DFT code, in which at least one calculation stopped for want of memory (212 atoms): 675 s on 32 vCPUs (AMD EPYC).", "LAK transmission in our DFT code (212 atoms): 958 s on one H100.", "r²SCAN transmission in our DFT code, 2 runs (53 atoms): 31,807 to 35,656 s each on 32 vCPUs (AMD EPYC).", "PBEsol transmission in our DFT code, 2 runs (53 atoms): 9,261 to 13,003 s each on 32 vCPUs (AMD EPYC).", "LAK transmission in our DFT code (53 atoms): 22,974 s on 32 vCPUs (AMD EPYC).", "r²SCAN relaxation of a bicrystal and its third vector, in our DFT code, 4 runs (30 to 60 atoms): 41 to 111 s each on 16 vCPUs (AMD EPYC).", "r²SCAN relaxation between two leads, in our DFT code (74 atoms): 15 s on one H200.", "LAK transmission in our DFT code, 2 runs (53 to 106 atoms): 399 to 1,836 s each on one H200.", "transmission in our DFT code, with no result as it passed its time limit: 36,004 s on 32 vCPUs (AMD EPYC)."]}